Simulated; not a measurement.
{"formula": "BiAlSe2", "space_group": "C2/c", "property": "plasma frequency and Fermi velocity", "method": {"name": "r²SCAN+rVV10", "program": "The DFT code and BoltzTraP2 26.3.1", "known_error": "In our tests on 28 metals, its plasma frequencies missed the measured ones by 13% in the median and were mostly too high, most of all in the magnets Fe and FeSn, at 1.7 and 2.6 times the measured."}, "notes": ["BoltzTraP2 interpolated the bands from 2318 irreducible k-points. The sums over the Fermi surface are at 300 K, without spin–orbit coupling. The plasma frequency is Drude's, unscreened. All electrons are taken to have one mean free path λ, which isn't calculated. Correlations that make electrons heavier are left out."], "values": {"plasma_frequency_eV": 4.28, "rms_fermi_velocity_1e5_m_per_s": 12.5, "resistivity_times_mean_free_path_1e-16_ohm_m2": 33.6, "lowest_plasma_frequency_eV": 0.72, "highest_plasma_frequency_eV": 5.46, "resistivity_times_mean_free_path_along_best_axis_1e-16_ohm_m2": 20.7, "resistivity_times_mean_free_path_along_worst_axis_1e-16_ohm_m2": null}, "structure": {"cell": {"a": 17.278, "b": 3.649, "c": 6.361, "beta": 97.2}, "sites": [["Bi", "4e", 0, 0.1867, 0.25], ["Al", "4c", 0.25, 0.25, 0], ["Se", "8f", 0.1686, 0.2435, 0.3051]], "relaxed_in": "r²SCAN+rVV10", "starting_structure": "a calculated one from the Alexandria database"}, "ground_state": {"method": "r²SCAN+rVV10", "program": "dft", "energy_above_hull_meV_per_atom": 65, "magnetic_order": "none"}, "notes_on_the_results": {"notes": ["The plasma frequency is 5.46 eV along c, 4.96 along b and 0.72 normal to the bc plane, with a root mean square of 4.28. On their own k-mesh, these sums have 0.11 states per eV and atom at the Fermi level.", "The resistivity times λ is 20.7 × 10⁻¹⁶ Ω m² along c, 24.8 along b and 1200 normal to the bc plane, with a harmonic mean of 33.6. A product of over 999 isn't given as a value, since it is only rough, and the k-mesh's noise can make it far too low."]}, "run_times": {"this_property": ["r²SCAN+rVV10 single point with band energies, 7 runs (8 atoms, 240 k-points): from 7 s (bands at 305 k-points) to 44 s (bands at 2,318 k-points) on 16 vCPUs (AMD EPYC), summing to 1.9 min.", "BoltzTraP2, band interpolation and Boltzmann transport, 4 runs (8 atoms, 3 bands): from 6 s (113 irreducible k-points) to 28 s (2,318 irreducible k-points) on 4 vCPUs (Intel Xeon), summing to 47 s.", "Together these used 33 vCPU-minutes."]}}